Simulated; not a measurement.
{"formula": "NiRu3Rh2", "space_group": "P-1", "property": "orbital make-up of the electronic states", "method": {"name": "r²SCAN, with Löwdin's projections of the states", "program": "our DFT code", "known_error": "In our tests on 61 crystals, our DFT code and VASP agreed within 0.05 eV on a centre and 1 point on a share nine times in ten, but another choice of orbitals often changes a share by 10 to 60% of itself, and typically moves a centre by 0.1 eV, or by 0.3 for an early metal's d and 0.7 for a metal's p."}, "notes": ["Our DFT code projects the states on free atoms' orbitals, made orthogonal by Löwdin's method, and our own script averages over energy, so counts and shares are approximate.", "A shell's centre is the mean energy of the middle 80% of its filled states, over all its element's atoms, and its marks are the means around their 10% and 90% points. Its count includes its share of the bonds, so a formally empty shell has one too.", "Energies are from the Fermi level, and states are counted down to −12 eV. A shell may have gaps between its marks, so its centre is a mean and needn't be a level. Weight in a distant band can pull a mark far out, and the centre too.", "Densities of states are of both spins, and are converged to about 5%, except beside narrow peaks and in dips. Those at the Fermi level are averaged over about 0.1 eV, so beside a steep edge they take in its tail.", "The rest of the states lies in shells that aren't named, such as most elements' outer s, or in no orbital, as between the atoms. Most metals' empty p shells aren't projected on, so their neighbours' counts and shares take in part of that weight."], "caution": "The crystal's structure or ground state is in some doubt; see the notes after the results.", "structure": {"cell": {"a": 4.631, "b": 5.027, "c": 6.816, "alpha": 83.46, "beta": 89.94, "gamma": 89.95}, "sites": [["Ni", "2i", 0.0846, 0.4143, 0.335], ["Ru", "2i", 0.0829, 0.7538, 0.9981], ["Ru", "2i", 0.4129, 0.0812, 0.1661], ["Ru", "2i", 0.4129, 0.7482, 0.5024], ["Rh", "2i", 0.0811, 0.0883, 0.6639], ["Rh", "2i", 0.4191, 0.4199, 0.8317]], "relaxed_in": "r²SCAN", "starting_structure": "a calculated one from the Alexandria database"}, "values": {"filled_shells": {"Ni 3d": {"electrons_per_atom": 8.7, "centre_eV": -2.05, "lower_mark_eV": -4.1, "upper_mark_eV": -0.6}, "Ru 4d": {"electrons_per_atom": 7.2, "centre_eV": -3.28, "lower_mark_eV": -5.8, "upper_mark_eV": -0.8}, "Rh 4d": {"electrons_per_atom": 8.1, "centre_eV": -3.5, "lower_mark_eV": -5.8, "upper_mark_eV": -0.9}}, "states_at_the_fermi_level_per_eV_per_atom": 1.1, "mean_states_per_eV_per_atom_in_ranges_from_the_fermi_level": {"−1.5 to 0 eV": 1.12, "−0.3 to 0 eV": 1.05, "0 to 0.3 eV": 1.2, "0 to 1.5 eV": 1.22}, "shares_at_the_fermi_level_percent": {"Ru 4d": 45, "Rh 4d": 30, "Ni 3d": 20, "the rest": 5}, "states_at_the_fermi_level_per_eV_per_atom_of_its_element": {"Ni 3d": 1.3, "Ru 4d": 1.0, "Rh 4d": 0.98}}, "ground_state": {"method": "r²SCAN", "program": "our DFT code", "energy_above_hull_meV_per_atom": 70, "magnetic_order": "ferromagnetic", "kind_of_order_is_decided_in_this_method": false}, "notes_on_the_results": {"notes": ["Within 1.5 eV of the Fermi level the density of states, per eV and atom and averaged over about 0.1 eV, is highest (1.37) at +1.15 eV. Within 1.5 eV of the Fermi level it is lowest (0.51) at the upper end of that range.", "The remaining notes are on the crystal's structure and ground state.", "The magnetic order is undecided, since the lowest states are too close to rank with confidence. DFT often gives a metal weak moments that the real one lacks, so this one's may not be real."]}, "run_times": {"this_property": ["Our DFT code, r²SCAN single point with density of states (12 atoms, 336 k-points, 1,820-point k-mesh for the density of states, spin-polarised): 2.0 min on 16 vCPUs (AMD EPYC)."]}}